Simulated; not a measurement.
{"formula": "CeY3S6", "space_group": "P2_1/m", "property": "magnetic ordering temperature, exchange couplings and magnons", "method": {"name": "r²SCAN fit to collinear orders' energies, with a classical Monte Carlo", "program": "The DFT code and UppASD 6.0.2", "known_error": "Our tests had too few crystals with such spins to give its error."}, "notes": ["These values belong to the calculated collinear order, which may well not be the real one, and another order would have others.", "The couplings are from the energies of collinear orders, with the relaxed crystal held. 12 runs were made, in cells of up to 40 atoms. The k-meshes have 20 to 48 points.", "The Curie–Weiss temperature is much rougher than an ordering temperature, and can have the wrong sign where couplings compete.", "With the same couplings, quantum spins S would have mean-field and Curie–Weiss temperatures (S + 1)/S times as large as these classical ones.", "The remaining notes are on the crystal's structure and ground state.", "r²SCAN leaves the 4f electron of trivalent Ce at the Fermi level, which can make an insulator a metal. A partly filled 4f shell has several states in r²SCAN, and a calculation can end in one that is up to 0.1 eV per atom above the lowest.", "Beside the open 4f shell of trivalent Ce, Eu or Yb, the gap in r²SCAN usually opens at the 4f levels, and was 4 to 8 times too narrow in our tests on five oxides.", "r²SCAN can choose the wrong magnetic order, or give one to a crystal that really has none."], "caution": "Some of these results are doubtful; see the notes after them.", "structure": {"cell": {"a": 11.098, "b": 4.008, "c": 11.361, "beta": 108.73}, "sites": [["Ce", "2e", 0.0487, 0.25, 0.1936], ["Y", "2e", 0.1611, 0.25, 0.5865], ["Y", "2e", 0.4408, 0.25, 0.3328], ["Y", "2e", 0.6797, 0.25, 0.0017], ["S", "2e", 0.1177, 0.25, 0.9627], ["S", "2e", 0.395, 0.25, 0.5589], ["S", "2e", 0.4775, 0.25, 0.1114], ["S", "2e", 0.7347, 0.25, 0.7721], ["S", "2e", 0.8046, 0.25, 0.2511], ["S", "2e", 0.9178, 0.25, 0.5935]], "relaxed_in": "r²SCAN", "starting_structure": "a calculated one from the Materials Project"}, "values": {"neel_temperature_K": null}, "ground_state": {"method": "r²SCAN", "program": "dft", "energy_above_hull_meV_per_atom": 0, "magnetic_order": "antiferromagnetic", "kind_of_order_is_decided_in_this_method": false}, "notes_on_the_results": {"notes": ["The fit is too poor for any of the figures below to be given as a value. Such a misfit comes from couplings of more than two spins, from orbitals that are filled differently in different orders, or from longer couplings than could be fitted.", "They are fitted to E = −Σ J e·e over pairs of unit vectors, so a positive J favours parallel spins. There are 4 couplings, out to 10.4 Å, which take in those of longer bonds. Of the couplings, 3 are too small to tell from none, and taken as none. The fit has no separate term for 2 bonds within that reach. The fit misses the energies by 54 meV per spin, where those energies span 190 meV per spin. The spins are Ce 1.0 μB, by the orders' net moments. Spin–orbit coupling is left out, and the functional describes the f moments of Ce badly, so what follows may be far from the truth.", "The chief couplings in meV, each with the first atom's number of such neighbours and how their spins lie: Ce–Ce −56.9 (2 at 4.01 Å, opposed).", "All of one atom's couplings add up to: Ce +114 meV. In such a sum each counts as positive where it favours this order. In the model, parallel spins lie 114 meV per spin above this order, with the structure held.", "In the model this order is stable against every small turn, so no spiral, canting or other order lies lower.", "In a classical Monte Carlo (UppASD) it orders at 11 K, against 440 K in mean field. Its couplings of over a twentieth of the strongest join the spins only into chains. The Monte Carlo's figure then rests on what little holds the order together, and on the shape of the sample that was simulated, so it isn't given as a value. Whether and where the real crystal orders would also depend on quantum fluctuations and on the anisotropy, which is left out. The Curie–Weiss temperature is −440 K.", "Magnons, by UppASD's linear spin-wave theory without anisotropy: their band is 228 meV wide, and long waves travel at 140 km/s in the fastest direction. The long waves' speed in the slowest direction couldn't be settled.", "The remaining notes are on the crystal's structure and ground state.", "The magnetic order is undecided, since the lowest states are too close to rank with confidence.", "The gap depends on the order: in r²SCAN and on the same k-points, another state, with a net moment of 1.0 μB per formula unit, has a gap that is 0.09 eV narrower."]}, "run_times": {"this_property": ["r²SCAN single point, 12 runs (spin-polarised): from 41 s (20 atoms, 48 k-points) to 13 min (40 atoms, 24 k-points) on 16 vCPUs (AMD EPYC), summing to 46 min.", "UppASD, classical Heisenberg Monte Carlo temperature scan with the model's ground state and spin waves (4 spins and 4 couplings per cell, supercells of some thousands of spins): 19 s on 16 vCPUs (Intel Xeon).", "Together these used 12 vCPU-hours."]}}